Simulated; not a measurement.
{"formula": "RbTl2MoF6", "space_group": "P2_1/c", "property": "relaxed structure and formation energy", "method": {"name": "r²SCAN+U (U = 2.7 eV on Mo)", "program": "our DFT code", "known_error": "On oxides and halides with a U in our tests, it missed measured formation enthalpies by 0.03 eV per atom and volumes by 1% on average. Its competing phases and elements may have used any of our builds. Put on one zero, their energies agreed within 0.13 meV per atom in nine of ten, but about one magnetic run in fifty ended in another state."}, "notes": ["DFT took every step of the relaxation. No distortion of lower symmetry was looked for, except any that an order of spins or orbitals brings, so the crystal may be unstable against one.", "The values with spin–orbit coupling rest on a further run, with no atom moved and the spins started along c. All the others leave it out. In our tests on six compounds, our DFT code and VASP differed by 0.01 eV per atom on average in the coupling's effect on the formation energy.", "The hull is built from a list of measured and predicted phases of these elements, in the same method. Most of those were relaxed by a learned potential and then loosely by DFT, which in a few left the potential's cell as it was.", "The energies of the metals with a U, and of O₂, F₂ and Cl₂, each have a shift that is fitted to measured formation enthalpies.", "In our tests on fluorides of Cr and Co, the method favoured the metal's higher valence by about 0.2 eV per metal atom, which bears on the energy above the hull.", "A label such as F1 counts that element's sites, in the structure's order.", "The formation energy is relative to bcc Rb, hcp Tl, Mo's fitted energy and F₂'s fitted energy.", "Our list of phases has no other structure of this formula, so none was compared.", "The gap in r²SCAN+U may be too narrow, but a U on Mo or W can also open a gap in a crystal that is really a metal.", "r²SCAN+U can choose the wrong magnetic order, or give one to a crystal that really has none."], "caution": "Some of these results are doubtful; see the notes after them.", "values": {"formation_energy_eV_per_atom": -2.533, "energy_above_hull_meV_per_atom": 0, "band_gap_eV": 3.09, "gap_is_direct": false, "least_direct_gap_eV": 3.11, "density_g_per_cm3": 5.96, "volume_Å3_per_atom": 19.62, "magnetic_order": "ferromagnetic", "kind_of_order_is_decided_in_this_method": false, "net_moment_μB_per_formula_unit": 3.0, "formation_energy_with_spin_orbit_eV_per_atom": -2.494, "band_gap_with_spin_orbit_eV": 2.9, "dimensions_of_bonding": 3, "is_polar": false, "nearest_neighbours_Å": {"Mo–F": 2.07, "Tl–F": 2.72, "Rb–F": 2.74}, "neighbours": {"Rb": "6 F (2 at 2.74, 2 at 2.75 and 2 at 2.79 Å) [RbF₆ octahedron, angles 76 to 104°]", "Tl": "6 F at 2.72 to 2.96 Å", "Mo": "6 F (4 at 2.07 and 2 at 2.08 Å) [MoF₆ octahedron, angles 86 to 94°]", "F1": "1 Mo at 2.08 Å, 2 Tl at 2.72 and 2.74 Å and 1 Rb at 2.74 Å", "F2": "1 Mo at 2.07 Å, 2 Tl at 2.74 and 2.96 Å and 1 Rb at 2.79 Å", "F3": "1 Mo at 2.07 Å, 1 Rb at 2.75 Å and 2 Tl at 2.76 and 2.79 Å"}, "shortest_distances_of_other_pairs_Å": {"Tl–Mo": 3.69, "Rb–Tl": 3.84}, "lowest_mixture_of_other_formulas": [{"formula": "Rb2MoF5", "space_group": "Pnma", "share_of_atoms": 0.4, "formation_energy_eV_per_atom": -2.977, "structure_is_from": "Alexandria"}, {"formula": "Tl2MoF5", "space_group": "C2/c", "share_of_atoms": 0.4, "formation_energy_eV_per_atom": -2.404, "structure_is_from": "Alexandria"}, {"formula": "TlF", "space_group": "Pbcm", "share_of_atoms": 0.2, "formation_energy_eV_per_atom": -1.893, "structure_is_from": "the Materials Project"}], "energy_above_that_mixture_meV_per_atom": -2}, "structure": {"cell": {"a": 6.123, "b": 6.944, "c": 11.09, "beta": 123.69}, "sites": [["Rb", "2a", 0, 0, 0], ["Tl", "4e", 0.222, 0.0425, 0.7336], ["Mo", "2d", 0.5, 0, 0.5], ["F", "4e", 0.1987, 0.1513, 0.4908], ["F", "4e", 0.2471, 0.7333, 0.925], ["F", "4e", 0.3656, 0.0748, 0.2889]], "relaxed_in": "r²SCAN+U (U = 2.7 eV on Mo)", "before_relaxation": {"source": "a calculated one from the Alexandria database", "space_group": "P2_1/c", "cell": {"a": 6.363, "b": 6.943, "c": 11.285, "beta": 123.81}, "sites": [["Rb", "2a", 0, 0, 0], ["Tl", "4e", 0.2263, 0.0411, 0.7358], ["Mo", "2d", 0.5, 0, 0.5], ["F", "4e", 0.1934, 0.1544, 0.4773], ["F", "4e", 0.2644, 0.7459, 0.9266], ["F", "4e", 0.3826, 0.0674, 0.2885]]}}, "notes_on_the_results": {"notes": ["The lowest orders that were compared lie within 1 meV per magnetic atom of each other, so in this method the crystal would order only below about 10 K, if at all, unless other pairs of spins couple more strongly.", "Through its 6 F, Tl shares edges with 1 Tl and 2 Mo, and corners with 4 Tl (Tl–F–Tl 106 to 117°) and 2 Mo. Through its 6 F, Mo shares edges with 4 Tl, and corners with 4 Tl. That count leaves out Rb.", "Started from a learned potential's guess instead, DFT relaxes the crystal into another form, which isn't clearly lower.", "The magnetic order is undecided, since the lowest states are too close to rank with confidence.", "The gap depends on the order: in r²SCAN+U and on the same k-points, another state, with opposed spins and no net moment, has a gap that is 0.07 eV wider.", "Occupations of the d shells' natural orbitals, out of 1 for each spin, with U = 2.7 eV on Mo: Mo, majority 0.99 × 2, 0.98, 0.23 × 2 and minority 0.21, 0.20, 0.09 × 2, 0.08.", "The band gap is indirect, from the zone-boundary point k = (0, 0.5, 0.5) to Γ. Both edges of the gap belong to the majority spin. The least direct gap within one spin lies at Γ. Here k is in the reciprocal axes of the conventional cell."]}, "run_times": {"relaxation_and_ground_state": ["The learned potential PET-MAD, first guess at the structure, which DFT may not use (20 atoms): 34 s on 4 vCPUs (AMD EPYC).", "Our DFT code, r²SCAN+U single point, 14 runs (20 atoms): from 15 s (18 k-points, light settings) to 29 s (24 k-points, spin-polarised, light settings) on 4 vCPUs, summing to 4.8 min.", "Our DFT code, r²SCAN+U single point, 21 runs (spin-polarised): from 7 s (40 atoms, 12 k-points, light settings) to 66 s (40 atoms, 48 k-points) on 16 vCPUs, summing to 8.7 min.", "Our DFT code, r²SCAN+U relaxation, 4 runs (20 atoms, spin-polarised): from 15 s (24 k-points, 2 steps) to 24 s (24 k-points, 8 steps) on 16 vCPUs (Intel Xeon), summing to 77 s.", "Our DFT code, r²SCAN+U single point with band energies, 3 runs (20 atoms, spin-polarised): from 14 s (24 k-points, bands at 14 k-points) to 61 s (96 k-points, bands at 78 k-points) on 16 vCPUs (Intel Xeon), summing to 2.0 min.", "Our DFT code, r²SCAN+U+SOC single point with band energies, 2 runs (20 atoms, 24 k-points): 41 s (with a search for the band edges over many further k-points) and 43 s (bands at 14 k-points) on 16 vCPUs (Intel Xeon).", "Together these used 3.9 vCPU-hours."]}}